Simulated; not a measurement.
{"formula": "ZrSn2Se4", "space_group": "Pbam", "property": "Mössbauer parameters", "of": {"nucleus": "119Sn"}, "method": {"name": "r²SCAN+rVV10", "program": "dft", "known_error": "In our tests its isomer shifts missed 27 measured ones by 0.12 mm/s on average, and its splittings were typically a quarter off, and too large for tin(II)."}, "notes": ["The parameters are for atoms at rest. Velocities are for the γ ray of 23.87 keV. The splitting has the sign of eQVzz, for the excited level's tabulated quadrupole moment Q of −132 mb (Stone, IAEA, INDC(NDS)-0833, 2021).", "The isomer shift is against CaSnO₃ or SnO₂, from the density at the nucleus by a straight line that is fitted to the measured shifts of 27 sites. How well it ranks similar crystals hasn't been tested.", "Spin–orbit coupling is left out, which can move the gradients at and beside Sn. In our tests it moved some heavy elements' by next to nothing, and Bi's in Bi₂Se₃ by over half."], "caution": "The crystal's structure or ground state is in some doubt; see the notes after the results.", "structure": {"cell": {"a": 7.953, "b": 12.875, "c": 3.896}, "sites": [["Zr", "2a", 0, 0, 0], ["Sn", "4h", 0.1628, 0.3479, 0.5], ["Se", "4g", 0.1099, 0.8011, 0], ["Se", "4h", 0.2237, 0.0505, 0.5]], "relaxed_in": "r²SCAN+rVV10", "starting_structure": "a calculated one from the Alexandria database"}, "values": {"sites": {"Sn": {"isomer_shift_mm_per_s": 3.36, "quadrupole_splitting_mm_per_s": 0.72, "Vzz_1e21_V_per_m2": -8.51, "asymmetry": 0.32, "Vzz_axis": "along a"}}}, "ground_state": {"method": "r²SCAN+rVV10", "program": "dft", "energy_above_hull_meV_per_atom": 38, "magnetic_order": "none"}, "notes_on_the_results": {"notes": ["By Löwdin's projections, Sn's valence shell holds 1.83 s and 1.78 p electrons, of which the p orbital along the axis of Vzz holds 0.69 electrons, and the two across it 0.54 each on average. These counts move charge from anions to cations, so they compare only between sites with like neighbours, and to about 0.03 electron. In our tests an imbalance of under 0.2 electron followed the gradient poorly. In a few test crystals an s electron was worth about +3.6 mm/s of shift, and a p electron −0.4.", "The remaining notes are on the crystal's structure and ground state.", "At its size, the gap in r²SCAN+rVV10 is typically 20 to 40% too narrow, by our tests, and can be under half the real one."]}, "run_times": {"this_property": ["r²SCAN+rVV10 single point with electric field gradients (14 atoms, 120 k-points): 10 s on 16 vCPUs (AMD EPYC).", "r²SCAN+rVV10 single point (14 atoms, 120 k-points): 16 s on 16 vCPUs (AMD EPYC).", "Together these used 6.9 vCPU-minutes."]}}